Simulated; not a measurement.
{"formula": "Zr5TiIn4", "space_group": "P4/mmm", "property": "plasma frequency and Fermi velocity", "method": {"name": "r²SCAN", "program": "The DFT code and BoltzTraP2 26.3.1", "known_error": "In our tests on 28 metals, its plasma frequencies missed the measured ones by 13% in the median and were mostly too high, most of all in the magnets Fe and FeSn, at 1.7 and 2.6 times the measured."}, "notes": ["BoltzTraP2 interpolated the bands from 638 irreducible k-points. The sums over the Fermi surface are at 300 K, without spin–orbit coupling. The plasma frequency is Drude's, unscreened. All electrons are taken to have one mean free path λ, which isn't calculated. Correlations that make electrons heavier are left out."], "values": {"plasma_frequency_eV": 3.95, "rms_fermi_velocity_1e5_m_per_s": 3.9, "resistivity_times_mean_free_path_1e-16_ohm_m2": 13.5, "lowest_plasma_frequency_eV": 2.22, "highest_plasma_frequency_eV": 4.58, "resistivity_times_mean_free_path_along_best_axis_1e-16_ohm_m2": 10.4, "resistivity_times_mean_free_path_along_worst_axis_1e-16_ohm_m2": 33.9}, "structure": {"cell": {"a": 3.13, "c": 22.194}, "sites": [["Zr", "1a", 0, 0, 0], ["Zr", "2g", 0, 0, 0.2005], ["Zr", "2g", 0, 0, 0.4063], ["Ti", "1d", 0.5, 0.5, 0.5], ["In", "2h", 0.5, 0.5, 0.1004], ["In", "2h", 0.5, 0.5, 0.3011]], "relaxed_in": "r²SCAN", "starting_structure": "a calculated one from the Alexandria database"}, "ground_state": {"method": "r²SCAN", "program": "dft", "energy_above_hull_meV_per_atom": 39, "magnetic_order": "none"}, "notes_on_the_results": {"notes": ["The plasma frequency is 4.58 eV in the ab plane and 2.22 along c, with a root mean square of 3.95. On their own k-mesh, these sums have 0.85 states per eV and atom at the Fermi level.", "The resistivity times λ is 10.4 × 10⁻¹⁶ Ω m² in the ab plane and 33.9 along c, with a harmonic mean of 13.5."]}, "run_times": {"this_property": ["r²SCAN single point with band energies (10 atoms, 196 k-points, bands at 63 k-points): 21 s on 4 vCPUs (AMD EPYC).", "r²SCAN single point with band energies, 6 runs (10 atoms, 196 k-points): from 9 s (bands at 108 k-points) to 23 s (bands at 638 k-points) on 16 vCPUs (AMD EPYC), summing to 1.9 min.", "BoltzTraP2, band interpolation and Boltzmann transport, 4 runs (10 atoms, 9 bands): from 6 s (63 irreducible k-points) to 9 s (638 irreducible k-points) on 4 vCPUs (AMD EPYC), summing to 27 s.", "Together these used 33 vCPU-minutes."]}}